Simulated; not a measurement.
{"material": "amorphous Sb₁₃Te₃₇S₂₇Se₂₃", "nominal_atomic_percent": {"S": 27.0, "Sb": 13.0, "Se": 23.0, "Te": 37.0}, "how_its_cells_were_made": "A learned potential (a NEP) cooled 6 melts of about 100 atoms (starting temperature 1200 K) at 0.7 K/ps, under 0.3 GPa, and another, PET-MAD, annealed them. VASP, in r²SCAN+rVV10 without spin, then relaxed each glass's atoms and volume at 0 K. The melts were cooled under a load, which was chosen to bring six trial glasses near their measured densities. So fast a quench leaves more disorder than a real glass has, and the composition may really crystallise or unmix.", "cell": "Number 2 of 6. One cell's values scatter about the glass's.", "atoms_in_the_cell": {"S": 27, "Sb": 14, "Se": 23, "Te": 37}, "structure": {"method": "A learned potential's quench, last relaxed in r²SCAN+rVV10 by our DFT code.", "cubic_cell_side_angstrom": 14.765, "positions_angstrom": {"S": [[7.8, 3.01, 10.17], [13.66, 5.48, 6.31], [14.16, 1.21, 6.24], [11.99, 11.26, 10.62], [11.04, 4.38, 10.23], [6.46, 1.14, 3.0], [5.51, 4.13, 7.55], [8.53, 6.08, 8.16], [8.48, 12.55, 11.94], [11.7, 7.77, 8.8], [4.27, 2.38, 14.6], [13.11, 14.02, 3.09], [10.29, 8.92, 14.57], [10.58, 1.35, 8.34], [5.88, 9.12, 11.56], [0.71, 12.12, 10.21], [11.4, 1.69, 0.96], [13.7, 0.26, 9.31], [9.5, 8.79, 11.28], [8.64, 5.4, 3.62], [10.99, 5.26, 13.44], [14.74, 12.25, 14.2], [9.81, 0.66, 1.76], [10.87, 11.2, 7.12], [8.31, 0.96, 13.33], [10.93, 1.1, 5.1], [5.63, 6.03, 10.43]], "Sb": [[5.42, 3.53, 9.91], [8.07, 0.11, 11.02], [12.36, 11.62, 14.0], [10.24, 8.78, 7.1], [6.05, 6.5, 8.04], [8.72, 5.32, 10.47], [7.85, 9.38, 13.13], [12.26, 14.66, 7.08], [1.23, 14.21, 8.96], [9.11, 13.58, 14.18], [13.75, 7.76, 7.48], [10.75, 13.84, 3.56], [13.47, 1.54, 3.92], [9.39, 10.26, 1.57]], "Se": [[5.04, 12.88, 14.09], [12.31, 8.71, 5.37], [5.63, 5.25, 1.77], [1.32, 10.9, 6.75], [8.6, 9.69, 9.52], [10.66, 0.51, 10.42], [4.66, 0.83, 9.32], [5.53, 9.19, 0.94], [7.52, 6.78, 13.49], [7.13, 12.94, 7.92], [8.7, 3.48, 4.71], [4.56, 11.65, 3.14], [0.56, 11.06, 3.15], [11.64, 11.52, 1.87], [0.71, 7.9, 1.45], [9.21, 8.74, 3.66], [11.56, 14.06, 13.55], [3.24, 3.57, 13.06], [4.46, 10.45, 6.58], [10.91, 3.35, 12.17], [6.59, 9.77, 5.94], [11.49, 3.67, 1.98], [1.95, 5.26, 14.09]], "Te": [[3.79, 13.4, 1.45], [10.2, 11.93, 9.38], [8.45, 14.6, 6.38], [3.08, 1.48, 5.21], [14.63, 4.25, 0.43], [11.41, 4.73, 6.15], [0.41, 14.58, 14.71], [2.52, 8.58, 11.82], [5.23, 11.29, 10.74], [1.51, 0.99, 2.94], [13.38, 7.28, 12.97], [14.53, 1.27, 12.47], [14.11, 11.29, 8.37], [3.74, 9.35, 8.82], [2.64, 6.91, 7.6], [1.23, 12.69, 4.93], [3.31, 7.76, 4.37], [0.83, 4.27, 3.01], [6.12, 2.73, 4.72], [10.84, 6.61, 4.03], [3.21, 11.76, 12.57], [5.98, 7.68, 4.41], [14.65, 9.28, 11.56], [4.68, 13.61, 7.73], [2.75, 9.92, 2.26], [5.23, 7.02, 14.6], [13.99, 2.98, 9.46], [2.1, 3.9, 6.05], [9.73, 5.09, 0.72], [14.66, 6.85, 3.66], [14.24, 5.88, 10.11], [6.44, 3.41, 0.24], [12.97, 8.54, 0.62], [2.22, 6.04, 10.26], [7.23, 13.78, 4.04], [1.89, 2.7, 8.74], [2.24, 0.8, 11.26]]}}, "density": {"method": "The volume that VASP's r²SCAN+rVV10 gave after the learned potential's quench.", "known_error": "It was about 4% under the measured density in 32 chalcogenide glasses and films.", "g_per_cm3": 4.7}, "thermal_conductivity": {"method": "Calculated by the harmonic theory of Allen and Feldman, in r²SCAN+rVV10 without spin, by our plane-wave PAW DFT code. That relaxed the cell's atoms again at its volume, to 0.003 eV/Å, and found its force constants by perturbation theory, at 300 eV and Γ. They were interpolated to 4×4×4 wavevectors, with the long-ranged forces of the Born charges. A mode's diffusivity sums its couplings to the others by the heat flux, and we gave that sum's delta function a Gaussian's standard deviation of 0.34 meV, which is four spacings of the lower half of the modes. The modes have Bose–Einstein statistics, and the structure is frozen at every temperature. Anharmonicity, the long free paths of sound waves, any electrons' heat and a film's interfaces are left out.", "known_error": "It usually reads low, and it failed its check on changes. For about 35 chalcogenide glasses and films at room temperature, it gave a median of about 0.75 of the measured value, and 0.6 to 1.15 for eight in ten. Most bulk selenides read about 0.7, as did Ge₂Sb₂Te₅, the best-measured film, while one laboratory's films and two Te-rich glasses mostly read high. It followed the changes among bulk Ge–Ga–Se glasses, but among like tellurides it did worse than assuming none. Other temperatures are unchecked, and many such glasses soften or crystallise below 600 K.", "cautions": ["Some of these results are doubtful; see the notes after them."], "at_300_k_w_per_m_k": 0.139, "along_x_y_and_z_at_300_k_w_per_m_k": [0.141, 0.138, 0.137], "by_temperature_w_per_m_k": {"100 K": 0.128, "150 K": 0.134, "200 K": 0.137, "250 K": 0.138, "300 K": 0.139, "400 K": 0.139, "500 K": 0.14, "600 K": 0.14}, "notes_on_the_results": {"cautions": ["In this cell, some interpolated modes away from Γ are imaginary, and are left out."]}}, "run_times": ["r²SCAN+rVV10 relaxation, perturbation theory with a field and Allen–Feldman sums in our DFT code (101 atoms): 1,389 s on 16 vCPUs (AMD EPYC)."]}